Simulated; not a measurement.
{"formula": "CuMg2InS4", "space_group": "I-42m", "property": "point defect", "of": {"defect": "Cu vacancy"}, "method": {"name": "r²SCAN supercell at one k-point, searched from several starting structures in PBEsol, corrected for its size, and set against HSE06's band edges", "program": "VASP 6.6.1, with our DFT code for the band edges and the permittivity, and pydefect 0.10.1 for the correction", "known_error": "This sort of defect wasn't checked systematically, but donors' levels deeper than 0.1 eV were 0.4 eV from measured ones on average, and anion vacancies' 0.6 eV, and localised holes were up to 0.8 eV too deep; formation energies were 0.5 eV off for Schottky and Frenkel pairs, nearly all in halides, and a like calculation of neutral oxygen vacancies was 0.8 eV off."}, "notes": ["Charges from +1 to −1 were calculated, in a supercell of 48 atoms whose images lie 10.5 Å apart. There, at one mean-value k-point, away from Γ, VASP relaxed seven defect structures with PBEsol, and then, with r²SCAN, the best at each charge that the defect held. A relaxation stops, often at its first step in the second functional, once it is predicted to gain under 4 meV more in the first or 8 meV in the second, and that gain is counted. One that runs out of steps may have up to 50 meV left. The size correction (after Kumagai and Oba) uses a static permittivity of 7.9 to 8.0 by axis.", "The remaining notes are on the crystal's structure and ground state.", "r²SCAN puts Cu's and Ag's filled d levels too high, so such a compound's gap is typically 0.6 to 1.1 eV too narrow, and can close."], "caution": "Some of these results are doubtful; see the notes after them.", "values": {"host_band_gap_eV": 2.4, "stable_charges": [0, -1], "further_charges_may_be_stable": true, "transition_levels": [{"charges": "0/-1", "above_valence_band_eV": 0.45, "below_conduction_band_eV": 1.96, "kind": "hole localised at the defect"}], "formation_energy_with_fermi_level_at_valence_band_top_eV": {"0": 1.21, "-1": 1.66}, "formation_energy_with_fermi_level_in_mid_gap_eV": 0.46, "growth_for_these_energies": {"favours_the_defect": "most", "chemical_potentials_from_elements_at_0_K_eV": {"Cu": -0.51}, "in_equilibrium_with": ["the phases into which the crystal would decompose, in its place", "solid MgS from the Materials Project", "solid CuInS₂ from the Materials Project", "solid Cu₂InS₃ from Alexandria", "solid MgIn₂S₄ from the Materials Project"]}, "opposite_growth": {"chemical_potentials_from_elements_at_0_K_eV": {"Cu": 0.0}, "in_equilibrium_with": ["the phases into which the crystal would decompose, in its place", "elemental Cu"], "adds_to_formation_energy_eV": 0.51}, "unpaired_electrons": {"0": 1, "-1": 0}, "capture_of_a_carrier": {"charge_before": 0, "captures": "electron", "zero_phonon_line_eV": 1.96, "relaxation_energy_eV": 0.11, "mean_phonon_energy_meV": null, "huang_rhys_factor": null, "classical_barrier_to_nonradiative_capture_eV": null, "emission_peak_if_radiative_eV": 1.85, "emission_width_at_300_K_eV": 0.18}}, "structure": {"cell": {"a": 5.609, "c": 11.159}, "sites": [["Cu", "2a", 0, 0, 0], ["Mg", "4d", 0, 0.5, 0.25], ["In", "2b", 0, 0, 0.5], ["S", "8i", 0.2385, 0.2385, 0.1223]], "relaxed_in": "r²SCAN", "starting_structure": "a calculated one, made by putting other elements into a structure from the Materials Project or the Crystallography Open Database and relaxing it with the learned potential PET-OMat"}, "ground_state": {"method": "r²SCAN", "program": "our DFT code", "energy_above_hull_meV_per_atom": 28, "magnetic_order": "none"}, "notes_on_the_results": {"notes": ["Aligned by the mean electrostatic potential, HSE06's valence-band top lies 0.77 eV below r²SCAN's, and its conduction-band bottom 0.09 eV above r²SCAN's, whose gap is 1.54 eV with the supercell's settings. Unless it is said below, a deep level stays put while those edges move, so its depth changes by that edge's shift.", "At the level (0/−1) the hole is localised on and around one Cu (one with 4 S neighbours). Its energy is taken from the orbital that it empties, in the distorted cell with that orbital filled, since r²SCAN would spread it out, and moves with the valence-band top from r²SCAN to HSE06. It isn't known whether the defect can turn positive, since no starting structure put a second hole into the first one's distortion.", "At a charge of −1, its 4 nearest S (at first 2.33 Å away) move by under 0.05 Å on average. At a charge of 0 the defect has the localised hole. 34% of its orbital is on one Cu, with 32% on another Cu, 6.8 Å away. The first Cu's 4 bonds to S, of 2.34 Å, change by between −0.01 and +0.02 Å.", "These energies put the crystal 28 meV per atom above its competing phases of other formulas, which is within the functional's error, so it is taken as level with them, which narrows the chemical potentials' range or fixes them.", "At a charge of 0 the defect can capture an electron from the conduction-band bottom, which frees 1.96 eV. The atoms then move, by 0.8 amu^½ Å in mass-weighted distance, and give 0.11 eV to phonons, so the emission peaks at 1.85 eV. Of that relaxation, 0.08 eV is the correction for the cell's size, mostly for the ions' polarisation beyond it. The motion and its forces are only those within the cell. They relax too little within the cell for the phonons' energy to be told from noise, but by a classical estimate the band is 0.18 eV wide at half its height at 300 K. As it came, that energy is 30 meV, for a Huang–Rhys factor of 3.7, which is only for information. The two states' parabolas cross 7.7 eV up, which is the classical barrier to capture without light. Any error in HSE06's gap passes into these energies. With so little relaxation the barrier can't be told from noise either. In our tests in GaN, this method's emission peaks were 0.15 to 0.9 eV too low.", "With the Fermi level less than 0.74 eV below the conduction-band bottom its energy is below zero, so it would form until it had pushed the Fermi level back.", "HSE06 often makes so wide a gap too narrow, by a few tenths of an eV or, in the widest, by over 2 eV, so levels may lie further from one edge or both than is given, and one just inside the true gap may be missed. The edges' error also passes into the formation energies of charged states, and of those with a shallow or localised carrier."]}, "run_times": {"this_property": ["Our DFT code, r²SCAN single point (8 atoms, 75 k-points): 8 s on 4 vCPUs (AMD EPYC).", "Our DFT code, HSE06 single point (8 atoms, 75 k-points): 22 s on 16 vCPUs (AMD EPYC).", "Our DFT code, r²SCAN single point with band energies (8 atoms, 5×5×5 k-mesh, bands at 4 k-points): 8 s on 4 vCPUs (AMD EPYC).", "Our DFT code, r²SCAN DFPT Γ-point phonons, permittivity and Born charges with their ground state (8 atoms, 5×5×5 k-mesh, further k-points of its own for the field's response): 29 s on 16 vCPUs (AMD EPYC).", "pydefect, finite-size charge corrections, 9 runs: 2 to 3 s each on 4 vCPUs (Intel Xeon), summing to 20 s.", "Its runs, timed or not, include those on the perfect crystal, and any on an element, but not those behind its hull of competing phases."]}}